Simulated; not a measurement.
{"formula": "RbGeBr3", "space_group": "Pna2_1", "property": "lattice thermal conductivity", "of": {"temperature_K": 300}, "method": {"name": "the phonons' Boltzmann equation with three-phonon, four-phonon and isotope scattering, and wave-like tunnelling between branches, on forces from r²SCAN+rVV10", "program": "The DFT code, phono3py 4.13 and FourPhonon 1.3, with our own scripts for the force constants", "known_error": "In our tests near 300 K, some in PBEsol, crystals that were too anharmonic for this method or had imaginary modes came out at 0.3 to 4 times the measured value."}, "notes": ["An element's sites are numbered in the order in which the structure lists them.", "Wavevectors q are in the reciprocal axes of the conventional cell.", "The remaining notes are on the crystal's structure and ground state.", "The gap of a halide in r²SCAN+rVV10 is typically 25 to 35% too narrow, by our tests."], "caution": "Some of these results are doubtful; see the notes after them.", "values": {"conductivity_W_per_m_K": null}, "structure": {"cell": {"a": 8.187, "b": 7.407, "c": 11.17}, "sites": [["Rb", "4a", 0.0911, 0.0395, 0], ["Ge", "4a", 0.0338, 0.5184, 0.2303], ["Br", "4a", 0.0065, 0.5799, 0.0082], ["Br", "4a", 0.1816, 0.8089, 0.2832], ["Br", "4a", 0.2051, 0.8307, 0.7104]], "relaxed_in": "r²SCAN+rVV10", "starting_structure": "a measured one from the Crystallography Open Database"}, "ground_state": {"method": "r²SCAN+rVV10", "program": "dft", "energy_above_hull_meV_per_atom": 0, "magnetic_order": "none"}, "notes_on_the_results": {"notes": ["The conductivity isn't settled, since at 300 K the calculated widths of its phonons are on average 9.4% of their frequencies, and we trust this perturbation theory only up to 8%. The fitted force constants give no imaginary phonon.", "The solution itself came to 0.33 W/(m K), as a mean over directions. That and the figures below may be far off, and count as no values. In our tests, crystals that were too anharmonic mostly came out at 0.4 to 0.9 times their measured conductivities, but CuI at 4 times. The force constants were fitted to the forces in 70 randomly displaced supercells, with Born charges found by perturbation theory with r²SCAN.", "By direction, the solution came to 0.36 W/(m K) along a, 0.27 along b and 0.35 along c.", "The heat capacity is 1.20 MJ/(m³ K). In displacements as large as classical thermal motion's, the cubic forces are 27% of the harmonic ones. The strongest bonds set that figure, which says little of a loosely held atom. Over all the modes, most of which carry little heat, the phonons' widths are on average 9.4% of their frequencies. Four-phonon collisions make 20% of the scattering of those that carry the heat.", "Half of the heat is carried by phonons below 24 cm⁻¹, and nine tenths below 180, in a spectrum that reaches 217 and whose widest gap runs from 113 to 148. Half is carried by free paths of over 1.8 nm, in modes that hold 2.2% of the heat capacity. Half is carried by phonons that are faster than 1.2 km/s, and half by those that live longer than 2.2 ps. These medians follow whichever modes still carry the heat, so more scattering can raise them.", "By frequency, in steps of 20 cm⁻¹ from zero, the shares of the heat are 45, 13, 6, 3, 1, 1, 0, 4, 16 and 9%, with 1% above 200. By branch, counted from the lowest at each wavevector, the first 6 carry 18, 15, 17, 2, 2 and 1%, and the other 54 together 45%.", "These are the 8 modes with the largest shares of the heat on this mesh of 315 wavevectors, each with its number of equivalent wavevectors, its frequency, speed and lifetime, and their joint share: branch 3 at q = (0, 1/9, 0), ×2, 10 cm⁻¹, 2.0 km/s, 18 ps, 2.6%; branch 3 at q = (0, 0, 1/5), ×2, 17 cm⁻¹, 2.6 km/s, 7.3 ps, 2.3%; branch 3 at q = (1/7, 0, 0), ×2, 13 cm⁻¹, 2.2 km/s, 10 ps, 2.2%; branch 3 at q = (1/7, 0, 1/5), ×4, 20 cm⁻¹, 2.3 km/s, 5.7 ps, 2.2%; branch 3 at q = (0, 1/9, 1/5), ×4, 19 cm⁻¹, 2.4 km/s, 5.2 ps, 2.1%; branch 3 at q = (1/7, 1/9, 0), ×4, 19 cm⁻¹, 2.0 km/s, 6.3 ps, 1.8%; branch 1 at q = (1/7, 1/9, 1/5), ×8, 10 cm⁻¹, 1.2 km/s, 8.7 ps, 1.8%; branch 2 at q = (0, 1/9, 0), ×2, 7 cm⁻¹, 1.4 km/s, 22 ps, 1.6%. The modes nearest Γ also stand for the longer waves that the mesh misses, so their shares, and those of the lowest frequencies, depend on the mesh. The four-phonon rates are sampled at random, so the lifetime and share of a mode that is scattered mostly that way can be far off.", "It would be 14% higher without four-phonon scattering, 1% higher with one isotope of each element, and the same by relaxation times, which treat every collision as resisting the flow. Tunnelling between modes gives 48% of it, or 0.16 W/(m K), which is left out of the shares of the heat above. Our own correction for the longest sound waves, which phono3py's mesh samples poorly, gives 6% of the conductivity. In grains of 100 nm, whose walls scatter every phonon, it is 0.31 W/(m K), or 94% as much. That includes 0.16 W/(m K) of tunnelling, which was calculated again with the walls' scattering added to the modes' widths. Of the heat in those grains, tunnelling aside, half is carried below 30 cm⁻¹ and nine tenths below 182, and the lowest three branches carry 47%. With tunnelling, the conductivity within such a grain is 0.34 W/(m K) along a, 0.26 along b and 0.34 along c. Tunnelling isn't calculated again for the mean values without four-phonon scattering and with one isotope of each element, but is held at 0.16 W/(m K).", "By the fitted force constants, the lowest optical mode at Γ is 27 cm⁻¹, moving the atoms mostly along b, with 65% of its kinetic energy on Br (33% on Br3 and 18% on Br2), 19% on Rb and 16% on Ge; and the lowest mode of the waves that double the cell, at q = (0, 0, 1/2), is 18 cm⁻¹, moving the atoms mostly along b, with 62% of its kinetic energy on Br (24% on Br3 and 20% on Br2), 21% on Rb and 17% on Ge. Under 40 cm⁻¹ the fit can be off by tens of cm⁻¹, and can hide a weak instability. A mode can be low because its atoms are heavy, so these shares needn't show which atom is held most loosely.", "At 300 K its phonons are strongly damped. Heat then also shifts their frequencies, which is left out, and can change the value by a third or more.", "A separate calculation of its harmonic spectrum, by frozen waves, found no imaginary mode at its own wavevectors."]}, "run_times": {"this_property": ["Drawing of randomly displaced supercells: 2 s on 4 vCPUs (AMD EPYC).", "r²SCAN+rVV10 single point, 74 runs: from 7 s (60 atoms, 2 k-points) to 31 s (100 atoms, 4 k-points) on 16 vCPUs (AMD EPYC), summing to 18 min.", "r²SCAN DFPT permittivity and Born charges with their ground state (20 atoms, 24 k-points, 100-point k-mesh for the density and further k-points of its own for the field's response): 99 s on 16 vCPUs (AMD EPYC).", "phono3py and FourPhonon, phonon Boltzmann transport with three-phonon scattering and randomly sampled four-phonon processes, after a fit of force constants to given forces (20 atoms, 315 three-phonon q-points): 6.5 min on 16 vCPUs (Intel Xeon).", "Together these used 6.9 vCPU-hours."]}}